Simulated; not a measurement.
{"formula": "LiZnSb", "space_group": "P6_3mc", "property": "infrared spectrum", "method": {"name": "r²SCAN, from the harmonic vibrations at Γ and the Born charges", "program": "dft", "known_error": "In our tests of r²SCAN on 200 measured infrared and Raman lines of 41 crystals, half of the frequencies were within 1.6% and nine in ten within 7%, soft ones worst, but no intensity was compared with a measurement."}, "notes": ["By symmetry, the optical modes are 3E2, seen in Raman spectra alone; 2A1 + 2E1, seen in both Raman and infrared spectra; and 3B1, seen in neither.", "Only a few kinds of bond are examined in naming a mode's motion, so it may also stretch others.", "The lines are at their harmonic, transverse frequencies. Stability away from Γ wasn't calculated. Intensities are areas, averaged over directions and for a mole of the formula as it's written. A relative one has the largest as 100, and is null where symmetry forbids the line. Brackets give the direction of the field that is absorbed. Only the main shares of the kinetic energy are given.", "The values leave out spin–orbit coupling.", "The remaining notes are on the crystal's structure and ground state.", "With spin–orbit coupling a gap in r²SCAN is usually too narrow, so it needn't be nearer the real one than the gap without."], "caution": "Some of these results are doubtful; see the notes after them.", "structure": {"cell": {"a": 4.42, "c": 7.171}, "sites": [["Li", "2a", 0, 0, 0], ["Zn", "2b", "1/3", "2/3", 0.167], ["Sb", "2b", "1/3", "2/3", 0.7844]], "relaxed_in": "r²SCAN", "starting_structure": "a calculated one from the Materials Project"}, "values": {"infrared_active_lines": 4, "strongest_line_cm-1": 172, "its_intensity_km_per_mol": 487, "total_intensity_km_per_mol": 1292, "highest_polar_longitudinal_frequency_cm-1": 266, "lines": [{"frequency_cm-1": 65, "symmetry": "E2", "relative_intensity": null, "raman_active": true, "kinetic_energy": "Sb 66%, Zn 34%"}, {"frequency_cm-1": 125, "symmetry": "B1", "relative_intensity": null, "raman_active": false, "kinetic_energy": "Zn 58%, Sb 36%"}, {"frequency_cm-1": 147, "symmetry": "B1", "relative_intensity": null, "raman_active": false, "kinetic_energy": "Sb 64%, Zn 34%", "motion": "stretches Zn–Sb"}, {"frequency_cm-1": 148, "symmetry": "A1 (∥ c)", "relative_intensity": 69, "raman_active": true, "kinetic_energy": "Li 95%"}, {"frequency_cm-1": 158, "symmetry": "E2", "relative_intensity": null, "raman_active": true, "kinetic_energy": "Zn 51%, Sb 29%, Li 20%", "motion": "stretches Zn–Sb"}, {"frequency_cm-1": 159, "symmetry": "A1 (∥ c)", "relative_intensity": 13, "raman_active": true, "kinetic_energy": "Zn 66%, Sb 33%", "motion": "stretches Zn–Sb"}, {"frequency_cm-1": 172, "symmetry": "E1 (⊥ c)", "relative_intensity": 100, "raman_active": true, "kinetic_energy": "Zn 52%, Sb 37%", "motion": "stretches Zn–Sb"}, {"frequency_cm-1": 216, "symmetry": "E2", "relative_intensity": null, "raman_active": true, "kinetic_energy": "Li 80%"}, {"frequency_cm-1": 228, "symmetry": "E1 (⊥ c)", "relative_intensity": 84, "raman_active": true, "kinetic_energy": "Li 86%"}, {"frequency_cm-1": 262, "symmetry": "B1", "relative_intensity": null, "raman_active": false, "kinetic_energy": "Li 92%"}]}, "ground_state": {"method": "r²SCAN", "program": "dft", "energy_above_hull_meV_per_atom": 0, "magnetic_order": "none"}, "notes_on_the_results": {"notes": ["The second strongest line, at 228 cm⁻¹, is 84% as strong as the strongest, so a small error could make them change places.", "The Born charges, as means over directions and each element's atoms, are 1.51 for Li, 1.55 for Zn and −3.06 for Sb.", "The remaining notes are on the crystal's structure and ground state.", "Without spin–orbit coupling, a narrow gap in r²SCAN of a compound of Sb, Te, Hg or Tl can be too wide as well as too narrow."]}, "run_times": {"this_property": ["r²SCAN DFPT Γ-point phonons, permittivity and Born charges with their ground state (6 atoms, 245 k-points, 1,764-point k-mesh for the density and further k-points of its own for the field's response): 38 s on 16 vCPUs (AMD EPYC)."]}}